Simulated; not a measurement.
{"formula": "Rb2Mo(IO3)6", "space_group": "R-3", "property": "relaxed structure and formation energy", "method": {"name": "r²SCAN", "program": "our DFT code", "known_error": "On oxides and halides in our tests, it missed measured formation enthalpies by 0.07 eV per atom and volumes by 1% on average. Its competing phases and elements may have used any of our builds. Put on one zero, their energies agreed within 0.13 meV per atom in nine of ten, but about one magnetic run in fifty ended in another state."}, "notes": ["A learned potential took the relaxation's first steps, and DFT finished it. No distortion of lower symmetry was looked for, except any that an order of spins or orbitals brings, so the crystal may be unstable against one.", "The values with spin–orbit coupling rest on a further run, with no atom moved and the spins started along c. All the others leave it out. In our tests on six compounds, our DFT code and VASP differed by 0.01 eV per atom on average in the coupling's effect on the formation energy.", "The hull is built from a list of measured and predicted phases of these elements, in the same method. Most of those were relaxed by a learned potential and then loosely by DFT, which in a few left the potential's cell as it was.", "In our tests the cohesive energies of 22 transition metals missed by 0.4 eV per atom on average, and a compound carries its elements' errors in proportion.", "A label such as O1 counts that element's sites, in the structure's order.", "The formation energy is relative to bcc Rb, bcc Mo, solid I₂ and O₂ molecules.", "Our list of phases has no other structure of this formula, so none was compared.", "Its gap is called direct or indirect in the zone of the magnetic cell, which is twice as large as the crystal's primitive cell and folds its bands.", "r²SCAN can choose the wrong magnetic order, or give one to a crystal that really has none."], "caution": "Some of these results are doubtful; see the notes after them.", "structure": {"cell": {"a": 11.508, "c": 11.505}, "sites": [["Rb", "6c", 0, 0, 0.3329], ["Mo", "3a", 0, 0, 0], ["I", "18f", 0.0182, 0.4063, 0.7772], ["O", "18f", 0.0467, 0.5739, 0.3599], ["O", "18f", 0.0663, 0.5413, 0.122], ["O", "18f", 0.074, 0.1612, 0.1048]], "relaxed_in": "r²SCAN", "before_relaxation": {"source": "a measured one from the Crystallography Open Database", "space_group": "R-3", "cell": {"a": 11.405, "c": 11.406}, "sites": [["Rb", "6c", 0, 0, 0.3331], ["Mo", "3a", 0, 0, 0], ["I", "18f", 0.0208, 0.4075, 0.7755], ["O", "18f", 0.0441, 0.5705, 0.3616], ["O", "18f", 0.0644, 0.5409, 0.1223], ["O", "18f", 0.0671, 0.1558, 0.1067]]}}, "values": {"formation_energy_eV_per_atom": -0.743, "energy_above_hull_meV_per_atom": 57, "cohesive_energy_eV_per_atom": 3.18, "band_gap_eV": 0.63, "gap_is_direct": true, "least_direct_gap_eV": 0.63, "density_g_per_cm3": 4.97, "volume_Å3_per_atom": 16.29, "magnetic_order": "antiferromagnetic", "kind_of_order_is_decided_in_this_method": true, "net_moment_μB_per_formula_unit": 0.0, "formation_energy_with_spin_orbit_eV_per_atom": -0.73, "band_gap_with_spin_orbit_eV": 0.62, "dimensions_of_bonding": 3, "is_polar": false, "nearest_neighbours_Å": {"I–O": 1.8, "Mo–O": 2.01, "Rb–O": 2.93}, "neighbours": {"Rb": "9 O (3 at 2.93, 3 at 3.01 and 3 at 3.08 Å) [3 more O at 3.61 Å]", "Mo": "6 O at 2.01 Å [MoO₆ octahedron]", "I": "3 O (1 at 1.80, 1 at 1.81 and 1 at 1.89 Å) [IO₃ trigonal pyramid]", "O1": "1 I at 1.81 Å and 1 Rb at 2.93 Å", "O2": "1 I at 1.80 Å and 1 Rb at 3.01 Å", "O3": "1 I at 1.89 Å, 1 Mo at 2.01 Å (I–O–Mo 134°) and 1 Rb at 3.08 Å"}, "shortest_distances_of_other_pairs_Å": {"Rb–Mo": 3.83, "Rb–Rb": 3.84}, "lowest_mixture_of_other_formulas": [{"formula": "Rb2MoI4O14", "space_group": "C2/c", "share_of_atoms": 0.778, "formation_energy_eV_per_atom": -0.969, "structure_is_by_analogy": true}, {"formula": "I2O5", "space_group": "P2_1/c", "share_of_atoms": 0.207, "formation_energy_eV_per_atom": -0.221, "structure_is_from": "the Materials Project"}, {"formula": "I2", "share_of_atoms": 0.015}], "energy_above_that_mixture_meV_per_atom": 57}, "measured": ["Measured at an unlisted temperature: a = 11.405 Å and c = 11.406 Å (Journal of Alloys and Compounds 388, 225, 2005; COD 1534809). The relaxed volume is 2.7% larger. In the measured cell, the relaxed fractional coordinates put every atom within 0.08 Å of its measured place.", "Measured: volume 15.86 Å³/atom (diffraction)."], "notes_on_the_results": {"notes": ["Through its 6 O, Mo shares corners with 6 I. Through its 3 O, I shares a corner with 1 Mo. That count leaves out Rb.", "The relaxed crystal is itself among the listed phases, one from the Materials Project, and the Materials Project or the COD lists a sample in its space group.", "Without a U, the gap in r²SCAN of a compound with moments on an open d shell can be several times too narrow."]}, "run_times": {"relaxation_and_ground_state": ["The learned potential PET-MAD, first guess at the structure, which DFT may not use (27 atoms): 16 s on 4 vCPUs (Intel Xeon).", "Our DFT code, r²SCAN single point, 2 runs (27 atoms): 16 s (54 k-points, light settings) and 24 s (3×3×3 k-mesh, spin-polarised) on 4 vCPUs (AMD EPYC).", "Our DFT code, r²SCAN single point, 11 runs: from 9 s (27 atoms, 100 k-points) to 32 s (54 atoms, 32 k-points, spin-polarised, light settings) on 16 vCPUs, summing to 3.2 min.", "Our DFT code, r²SCAN relaxation, 3 runs (27 atoms): from 9 s (54 k-points, 8 steps) to 35 s (54 k-points, spin-polarised, 8 steps) on 16 vCPUs (AMD EPYC), summing to 57 s.", "Our DFT code, r²SCAN single point with band energies, 3 runs (54 atoms, spin-polarised): from 24 s (3×3×3 k-mesh, bands at 9 k-points) to 71 s (50 k-points, bands at 47 k-points) on 16 vCPUs (AMD EPYC), summing to 2.2 min.", "Our DFT code, r²SCAN+SOC single point with band energies (54 atoms, 3×3×3 k-mesh, bands at 9 k-points): 94 s on 16 vCPUs (AMD EPYC).", "Together these used 2.2 vCPU-hours."]}}